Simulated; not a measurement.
{"formula": "In2SbAs", "space_group": "P-4m2", "property": "plasma frequency and Fermi velocity", "method": {"name": "r²SCAN+rVV10", "program": "The DFT code and BoltzTraP2 26.3.1", "known_error": "In our tests on 28 metals, its plasma frequencies missed the measured ones by 13% in the median and were mostly too high, most of all in the magnets Fe and FeSn, at 1.7 and 2.6 times the measured."}, "caution": "Some of these results are doubtful; see the notes after them.", "structure": {"cell": {"a": 4.456, "c": 6.309}, "sites": [["In", "2g", 0, 0.5, 0.2669], ["Sb", "1a", 0, 0, 0], ["As", "1c", 0.5, 0.5, 0.5]], "relaxed_in": "r²SCAN+rVV10", "starting_structure": "an ordered model of a disordered alloy, made by putting other elements into a structure from the Materials Project or the Crystallography Open Database and relaxing it with the learned potential PET-OMat"}, "values": {"plasma_frequency_eV": null, "rms_fermi_velocity_1e5_m_per_s": null, "resistivity_times_mean_free_path_1e-16_ohm_m2": null}, "ground_state": {"method": "r²SCAN+rVV10", "program": "dft", "energy_above_hull_meV_per_atom": 23, "magnetic_order": "none"}, "notes_on_the_results": {"notes": ["BoltzTraP2 interpolated the bands from 14364 irreducible k-points. The sums over the Fermi surface are at 300 K, without spin–orbit coupling. The plasma frequency is Drude's, unscreened. All electrons are taken to have one mean free path λ, which isn't calculated. Correlations that make electrons heavier are left out. The figures below failed a check, so they are only a guide, and aren't given as values.", "The plasma frequency is 0.16 eV in the ab plane and 0.14 along c, with a root mean square of 0.16. The root-mean-square velocity is 5.43 × 10⁵ m/s.", "The resistivity times λ is 13000 × 10⁻¹⁶ Ω m² in the ab plane and 16000 along c, with a harmonic mean of 14000. A product of over 999 isn't given as a value, since it is only rough, and the k-mesh's noise can make it far too low.", "With under 0.02 states per eV and atom at the Fermi level the sums are unsure, since the k-meshes may miss or misjudge such small pockets of carriers. The valence and conduction bands overlap by next to nothing, if at all, so the number of carriers depends strongly on the temperature.", "A plasma frequency under 0.2 eV may be mostly the k-mesh's noise.", "The remaining notes are on the crystal's structure and ground state.", "Another structure of this formula, one from Alexandria in space group I-42d, lies 13 meV per atom below the crystal.", "The ground state's bands, in r²SCAN+rVV10, touch or overlap only slightly, and that functional can close a real gap."]}, "run_times": {"this_property": ["r²SCAN+rVV10 single point with band energies, 2 runs (4 atoms, 392 k-points): 11 s (bands at 72 k-points) and 13 s (bands at 168 k-points) on 4 vCPUs (AMD EPYC).", "r²SCAN+rVV10 single point with band energies, 15 runs (4 atoms, 392 k-points): from 5 s (bands at 320 k-points) to 42 s (bands at 3,591 k-points) on 16 vCPUs (AMD EPYC), summing to 5.0 min.", "BoltzTraP2, band interpolation and Boltzmann transport, 5 runs (4 atoms, 4 bands): from 3 s (72 irreducible k-points) to 49 s (2,520 irreducible k-points) on 4 vCPUs, summing to 69 s.", "BoltzTraP2, band interpolation and Boltzmann transport, 2 runs (4 atoms, 4 bands): 3.5 min (6,930 irreducible k-points) and 19 min (14,364 irreducible k-points) on 32 vCPUs (Intel Xeon).", "Together these used 13 vCPU-hours."]}}